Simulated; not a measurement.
{"formula": "Ba2Si3O8", "space_group": "P2_1", "property": "piezoelectric response", "method": {"name": "r²SCAN, from the Berry phases and stresses of strained cells, the Born charges and the vibrations at Γ, at 0 K", "program": "dft", "known_error": "In our tests of r²SCAN on three crystals like wurtzite, d₃₃ was 2 to 20% from the measured one, and a soft crystal's coefficients, or those whose electrons' and atoms' parts largely cancel, can be much further off."}, "notes": ["The coefficients are the independent ones of one domain, in Voigt's notation, with x along a and y in the plane of a and b. e is for a held strain, and d for a free crystal.", "The remaining notes are on the crystal's structure and ground state.", "The gap in r²SCAN is typically 20 to 30% too narrow, by our tests."], "caution": "Some of these results are doubtful; see the notes after them.", "values": {"largest_longitudinal_e_C_per_m2": 0.05, "largest_longitudinal_d_pC_per_N": 0.8, "largest_shear_d_pC_per_N": 1.5, "size_of_hydrostatic_d_pC_per_N": 0.5, "largest_longitudinal_g_mV_m_per_N": 10.1, "largest_thickness_coupling_k2_percent": 0.0, "largest_shear_thickness_coupling_k2_percent": 0.1, "largest_clamped_film_e31f_C_per_m2": 0.08, "largest_harvesting_figure_GPa": 0.1, "e_C_per_m2": {"e14": -0.04, "e16": -0.04, "e21": 0.0, "e22": 0.05, "e23": 0.03, "e25": -0.05, "e34": -0.03, "e36": 0.0}, "d_pC_per_N": {"d14": -1.0, "d16": -1.1, "d21": -0.3, "d22": 0.6, "d23": 0.2, "d25": -1.2, "d34": -0.8, "d36": 0.0}, "elastic_constants_GPa": {"C11": 97.7, "C12": 36.9, "C13": 53.6, "C22": 106, "C23": 32.2, "C33": 117, "C44": 36.6, "C55": 36.9, "C66": 37.2, "C15": 5.2, "C25": 3.3, "C35": -5.6, "C46": -0.4}}, "structure": {"cell": {"a": 12.471, "b": 4.693, "c": 13.992, "beta": 93.49}, "sites": [["Ba", "2a", 0.0819, 0, 0.1108], ["Ba", "2a", 0.083, 0.9548, 0.6113], ["Ba", "2a", 0.356, 0.4677, 0.5308], ["Ba", "2a", 0.3568, 0.4557, 0.0328], ["Si", "2a", 0.1497, 0.0222, 0.3886], ["Si", "2a", 0.1506, 0.9312, 0.8884], ["Si", "2a", 0.2236, 0.4324, 0.7753], ["Si", "2a", 0.2239, 0.5289, 0.2758], ["Si", "2a", 0.4715, 0.5256, 0.812], ["Si", "2a", 0.4749, 0.5269, 0.3123], ["O", "2a", 0.0293, 0.9532, 0.4153], ["O", "2a", 0.0309, 0.0097, 0.9152], ["O", "2a", 0.1409, 0.6032, 0.8424], ["O", "2a", 0.1468, 0.356, 0.3474], ["O", "2a", 0.184, 0.8576, 0.2899], ["O", "2a", 0.1898, 0.1004, 0.7923], ["O", "2a", 0.213, 0.4495, 0.1659], ["O", "2a", 0.2135, 0.4991, 0.6644], ["O", "2a", 0.2352, 0.9541, 0.9787], ["O", "2a", 0.2347, 0.9819, 0.4778], ["O", "2a", 0.3429, 0.49, 0.8272], ["O", "2a", 0.3457, 0.497, 0.3252], ["O", "2a", 0.4649, 0.9469, 0.5887], ["O", "2a", 0.4657, 0.9445, 0.0901], ["O", "2a", 0.4962, 0.8587, 0.7855], ["O", "2a", 0.4987, 0.3593, 0.7136]], "relaxed_in": "r²SCAN", "starting_structure": "a calculated one from the Materials Project"}, "ground_state": {"method": "r²SCAN", "program": "dft", "energy_above_hull_meV_per_atom": 0, "magnetic_order": "none"}, "notes_on_the_results": {"notes": ["The longitudinal e is largest in size along b, at +0.05 C/m². Of that, −0.07 comes from the electrons with the atoms held, and +0.12 from the atoms' shifts, to which the vibration at 103 cm⁻¹ (50% O, 33% Ba and 17% Si, by kinetic energy) gives +0.21.", "A plate's most nearly longitudinal thickness vibration has a coupling k² of under 0.1%, however the plate is cut. A shear thickness vibration's k² is up to 0.1%, with the normal along (x, y, z) = (0.79, 0.00, 0.62).", "In a film that its substrate holds in the plane, the transverse coefficient e₃₁,f, which is the charge on its faces for a stretch in the plane, is up to 0.08 C/m² in size, with the film's normal along (x, y, z) = (0.67, 0.53, 0.52). The harvesting figure e₃₁,f²/ε is up to 0.1 GPa, with the normal along (x, y, z) = (0.66, 0.52, 0.54), where the film's relative permittivity is 8.5.", "In size, the largest longitudinal d is 0.8 pC/N, along (x, y, z) = (0.70, 0.51, 0.49). The largest voltage coefficient g of a plate with electrodes on its faces, which is d over the free crystal's permittivity, both along its normal, is 10.1 mV m/N, along (x, y, z) = (0.69, 0.49, 0.53). The largest shear coefficient of any cut is 1.5 pC/N in size, with the field along (x, y, z) = (0.82, 0.00, 0.58), and the shear in a plane that contains the field. The hydrostatic coefficient, which is the polarisation that an equal pressure on all sides gives, is 0.5 pC/N in size. For a field along the polar axis, in whichever sense gives the larger result, the least of the three principal strain coefficients is −0.6 pC/N. That is no further from zero than its error of 0.8 pC/N, so its sign isn't settled.", "No total e here reaches 0.1 C/m², and two programs' values can differ by 0.02 C/m², so e and the figures that follow from it are rough."]}, "run_times": {"this_property": ["r²SCAN DFPT Γ-point phonons, permittivity and Born charges with their ground state (52 atoms, 12 k-points): 84 min on 16 vCPUs (AMD EPYC).", "r²SCAN single point with Berry-phase polarisation, 9 runs (52 atoms, 24 k-points): 78 s to 3.0 min each on 16 vCPUs, summing to 19 min.", "Together these used 27 vCPU-hours."]}}